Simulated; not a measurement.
{"formula": "Sr3MgGeN4", "space_group": "Pnna", "property": "refractive index and optical absorption", "method": {"name": "r²SCAN by independent particles, moved to HSE06's gap, without excitons, local fields, phonons or spin–orbit coupling", "program": "dft", "known_error": "In our tests on 54 crystals with direct gaps over 1.2 eV, it missed the refractive index measured below the gap by 3% on average, while Abbe numbers were about a quarter too high, and absorption near the edge was often only half the measured."}, "notes": ["The onsets share the error of HSE06's gap. In our tests on 150 semiconductors to which it gave 1 to 4 eV, HSE06 missed the measured gap by 0.3 eV on average, and was up to about 1 eV too narrow in ionic ones.", "The remaining notes are on the crystal's structure and ground state.", "The gap in r²SCAN is typically 20 to 30% too narrow, by our tests."], "structure": {"cell": {"a": 5.94, "b": 10.328, "c": 9.613}, "sites": [["Sr", "4c", 0.25, 0, 0.0925], ["Sr", "8e", 0.1127, 0.1532, 0.4094], ["Mg", "4d", 0.6576, 0.25, 0.25], ["Ge", "4c", 0.25, 0, 0.7681], ["N", "8e", 0.0152, 0.0839, 0.6641], ["N", "8e", 0.1175, 0.6364, 0.6284]], "relaxed_in": "r²SCAN", "starting_structure": "a measured one from the Crystallography Open Database"}, "values": {"refractive_index_at_long_wavelengths": 2.25, "electronic_permittivity": 5.06, "refractive_index_at_589_nm": 2.37, "refractive_index_at_589_nm_by_polarisation": {"along a": 2.37, "along b": 2.38, "along c": 2.35}, "birefringence_at_long_wavelengths": 0.028, "birefringence_at_589_nm": 0.027, "abbe_number": null, "onset_of_direct_absorption_at_1_per_μm_eV": 3.0, "onset_above_band_gap_eV": 0.41, "onset_of_direct_absorption_at_10_per_μm_eV": 3.85, "direct_absorption_at_589_nm_per_μm": 0, "efficiency_of_an_ideal_solar_cell_0.5_μm_thick_by_direct_absorption_percent": 4.1}, "ground_state": {"method": "r²SCAN", "program": "dft", "energy_above_hull_meV_per_atom": 0, "magnetic_order": "none"}, "notes_on_the_results": {"notes": ["Every transition is moved up by 0.61 eV, which makes the least direct gap 2.58 eV, as in HSE06. That is also its band gap.", "The transition across r²SCAN's least direct gap, at Γ, is weak: its Kane energy 2|p|²/m is 0.05 eV, as a mean over polarisations (0.00 along a, 0.14 along b and 0.00 along c). The first transition at that point whose mean Kane energy is 1 eV or more lies 0.40 eV higher.", "Direct absorption that is under 1 per μm, but can still matter in a thick piece, begins at the least direct gap of 2.58 eV.", "Some polarisation reaches 1 per μm at 2.98 eV, and at 3.11 eV all of them do, a spread of 0.13 eV. By axis, it is first reached at 3.05 eV along a, 3.11 eV along b and 2.98 eV along c.", "Up to 10 eV, the mean ε₂, smoothed, has a peak of 6.7 at 5.5 eV.", "The mean index rises by 0.1029 from 656 to 486 nm, for an Abbe number of 13.3, which doesn't count, since the crystal absorbs at or near those wavelengths.", "Sunlight (AM1.5G) offers 5.2 mA/cm² above the band gap of 2.58 eV, of which a film 500 nm thick on a mirror, with no reflection at its front, absorbs 2.0. With only the radiative loss of a perfect absorber with that gap, a film's efficiency would be 4.1%."]}, "run_times": {"this_property": ["HSE06 single point with band energies (36 atoms, 16 k-points, bands at 1 k-point): 44 s on 32 vCPUs (AMD EPYC).", "r²SCAN single point with independent-particle optics, 2 runs (36 atoms, 45 k-points): 18 s (1 k-point for the optics, 114 empty bands) and 5.6 min (180 empty bands) on 16 vCPUs (AMD EPYC).", "Together these used 2.0 vCPU-hours."]}}